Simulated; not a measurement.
{"formula": "Sr2ZnIn7", "space_group": "P-4m2", "property": "orbital make-up of the electronic states", "method": {"name": "r²SCAN, with Löwdin's projections of the states", "program": "our DFT code", "known_error": "In our tests on 61 crystals, our DFT code and VASP agreed within 0.05 eV on a centre and 1 point on a share nine times in ten, but another choice of orbitals often changes a share by 10 to 60% of itself, and typically moves a centre by 0.1 eV, or by 0.3 for an early metal's d and 0.7 for a metal's p."}, "notes": ["Our DFT code projects the states on free atoms' orbitals, made orthogonal by Löwdin's method, and our own script averages over energy, so counts and shares are approximate.", "A shell's centre is the mean energy of the middle 80% of its filled states, over all its element's atoms, and its marks are the means around their 10% and 90% points. Its count includes its share of the bonds, so a formally empty shell has one too.", "In our tests against measurement (in arXiv:1505.05245 and arXiv:2007.11150), r²SCAN put the d states of Zn and Cd 1.6 to 3.2 eV too high.", "Energies are from the Fermi level, and states are counted down to −17 eV. A shell may have gaps between its marks, so its centre is a mean and needn't be a level. Weight in a distant band can pull a mark far out, and the centre too.", "Densities of states are of both spins, and are converged to about 5%, except beside narrow peaks and in dips. Those at the Fermi level are averaged over about 0.1 eV, so beside a steep edge they take in its tail.", "The rest of the states lies in shells that aren't named, such as most elements' outer s, or in no orbital, as between the atoms. Most metals' empty p shells aren't projected on, so their neighbours' counts and shares take in part of that weight.", "The empty d shell of Sr is projected on for the shares, and not for the counts.", "The d shell of Sr is wide enough to take in part of the neighbours' states, so its weight at the Fermi level can be too high.", "These states are calculated without spin–orbit coupling, which would split In 5p."], "structure": {"cell": {"a": 4.771, "c": 12.188}, "sites": [["Sr", "2g", 0, 0.5, 0.2399], ["Zn", "1a", 0, 0, 0], ["In", "1b", 0.5, 0.5, 0], ["In", "1c", 0.5, 0.5, 0.5], ["In", "1d", 0, 0, 0.5], ["In", "2g", 0, 0.5, 0.6421], ["In", "2g", 0, 0.5, 0.871]], "relaxed_in": "r²SCAN", "starting_structure": "a calculated one from the Alexandria database"}, "values": {"filled_shells": {"Zn 3d": {"electrons_per_atom": 10.0, "centre_eV": -7.54, "lower_mark_eV": -7.7, "upper_mark_eV": -7.3}, "In 5s": {"electrons_per_atom": 1.1, "centre_eV": -5.99, "lower_mark_eV": -8.8, "upper_mark_eV": -2.2}, "In 5p": {"electrons_per_atom": 2.4, "centre_eV": -2.98, "lower_mark_eV": -7.2, "upper_mark_eV": -0.7}}, "states_at_the_fermi_level_per_eV_per_atom": 0.26, "mean_states_per_eV_per_atom_in_ranges_from_the_fermi_level": {"−1.5 to 0 eV": 0.38, "−0.3 to 0 eV": 0.26, "0 to 0.3 eV": 0.27, "0 to 1.5 eV": 0.39}, "shares_at_the_fermi_level_percent": {"In 5p": 59, "Sr 4d": 17, "In 5s": 14, "the rest": 10}, "states_at_the_fermi_level_per_eV_per_atom_of_its_element": {"Sr 4d": 0.22, "Zn 3d": 0.006, "In 5s": 0.051, "In 5p": 0.22}}, "ground_state": {"method": "r²SCAN", "program": "our DFT code", "energy_above_hull_meV_per_atom": 26, "magnetic_order": "none"}, "notes_on_the_results": {"notes": ["Within 1.5 eV of the Fermi level the density of states, per eV and atom and averaged over about 0.1 eV, is highest (0.69) at +1.05 eV. Within 1.5 eV of the Fermi level it is lowest (0.19) at +0.45 eV."]}, "run_times": {"this_property": ["Our DFT code, r²SCAN single point with density of states, 2 runs (10 atoms, 192 k-points, 1,176-point k-mesh for the density of states): 39 to 40 s each on 16 vCPUs (AMD EPYC).", "Of these, the runs added for the analysis of the shells (methods run: r²SCAN) used 11 vCPU-minutes.", "Of these, the runs added for the analysis of the Fermi level (methods run: r²SCAN) used 10 vCPU-minutes.", "A calculation may also rest on runs that weren't added for it."]}}